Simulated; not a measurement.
{"formula": "VWMo", "space_group": "Amm2", "property": "plasma frequency and Fermi velocity", "method": {"name": "r²SCAN", "program": "The DFT code and BoltzTraP2 26.3.1", "known_error": "In our tests on 28 metals, its plasma frequencies missed the measured ones by 13% in the median and were mostly too high, most of all in the magnets Fe and FeSn, at 1.7 and 2.6 times the measured."}, "notes": ["BoltzTraP2 interpolated the bands from 963 irreducible k-points. The sums over the Fermi surface are at 300 K, without spin–orbit coupling. The plasma frequency is Drude's, unscreened. All electrons are taken to have one mean free path λ, which isn't calculated. Correlations that make electrons heavier are left out."], "caution": "The crystal's structure or ground state is in some doubt; see the notes after the results.", "structure": {"cell": {"a": 4.399, "b": 4.373, "c": 9.293}, "sites": [["V", "2a", 0, 0, 0], ["V", "2b", 0.5, 0, 0.1646], ["W", "2a", 0, 0, 0.3297], ["W", "2b", 0.5, 0, 0.4978], ["Mo", "2a", 0, 0, 0.6642], ["Mo", "2b", 0.5, 0, 0.8323]], "relaxed_in": "r²SCAN", "starting_structure": "a calculated one from the Alexandria database"}, "values": {"plasma_frequency_eV": 6.24, "rms_fermi_velocity_1e5_m_per_s": 7.23, "resistivity_times_mean_free_path_1e-16_ohm_m2": 9.73, "lowest_plasma_frequency_eV": 5.8, "highest_plasma_frequency_eV": 6.47, "resistivity_times_mean_free_path_along_best_axis_1e-16_ohm_m2": 9.09, "resistivity_times_mean_free_path_along_worst_axis_1e-16_ohm_m2": 10.9}, "ground_state": {"method": "r²SCAN", "program": "dft", "energy_above_hull_meV_per_atom": 10, "magnetic_order": "none"}, "notes_on_the_results": {"notes": ["The plasma frequency is 6.47 eV along a, 6.43 along b and 5.80 along c, with a root mean square of 6.24. On their own k-mesh, these sums have 0.42 states per eV and atom at the Fermi level.", "The resistivity times λ is 9.09 × 10⁻¹⁶ Ω m² along b, 9.41 along a and 10.9 along c, with a harmonic mean of 9.73.", "The remaining notes are on the crystal's structure and ground state.", "Another structure of this formula, one from OQMD in space group I4mm, lies 10 meV per atom below the crystal."]}, "run_times": {"this_property": ["r²SCAN single point with band energies, 3 runs (6 atoms, 640 k-points): from 26 s (bands at 150 k-points) to 47 s (bands at 320 k-points) on 4 vCPUs (Intel Xeon), summing to 1.9 min.", "r²SCAN single point with band energies, 2 runs (6 atoms, 640 k-points): 14 s (bands at 375 k-points) and 28 s (bands at 963 k-points) on 16 vCPUs (Intel Xeon).", "BoltzTraP2, band interpolation and Boltzmann transport, 3 runs (6 atoms, 8 bands): from 12 s (150 irreducible k-points) to 14 s (375 irreducible k-points) on 4 vCPUs (Intel Xeon), summing to 39 s.", "Together these used 22 vCPU-minutes."]}}